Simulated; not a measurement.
{"formula": "AgCuHgGeS4", "space_group": "I-4", "property": "spin–orbit splittings at the band edges", "method": {"name": "r²SCAN with spin–orbit coupling", "program": "dft", "known_error": "In our tests on 11 semiconductors with no atom heavier than tellurium, r²SCAN's split-off energies were typically 5% under the measured ones (in Carrier and Wei, arXiv:cond-mat/0403409), while its gaps are usually too narrow, and its spin splittings have had only one test against measurement (Sakano et al., arXiv:1205.3005)."}, "notes": ["The bands, and so the gap, were made self-consistent with spin–orbit coupling, with no atom moved.", "The remaining notes are on the crystal's structure and ground state.", "The ground state's two gaps alone don't show whether spin–orbit coupling has inverted the bands.", "r²SCAN puts Cu's and Ag's filled d levels too high, so such a compound's gap is typically 0.6 to 1.1 eV too narrow, and can close."], "caution": "Some of these results are doubtful; see the notes after them.", "structure": {"cell": {"a": 5.632, "c": 10.805}, "sites": [["Ag", "2a", 0, 0, 0], ["Cu", "2b", 0, 0, 0.5], ["Hg", "2c", 0, 0.5, 0.25], ["Ge", "2d", 0, 0.5, 0.75], ["S", "8g", 0.2051, 0.2579, 0.6237]], "relaxed_in": "r²SCAN", "starting_structure": "a calculated one from the Open Quantum Materials Database"}, "values": {"r²SCAN_gap_without_the_coupling_eV": 0.27, "r²SCAN_gap_with_the_coupling_eV": 0.25, "valence_top_at": "Γ", "conduction_bottom_at": "Γ", "valence_spin_splitting_meV": 0, "valence_spin_splitting_coefficient_α_eV_Å": 0.07, "conduction_spin_splitting_meV": 0, "conduction_spin_splitting_coefficient_α_eV_Å": 0.16}, "ground_state": {"method": "r²SCAN", "program": "dft", "energy_above_hull_meV_per_atom": 6, "magnetic_order": "none"}, "notes_on_the_results": {"notes": ["r²SCAN's gap with the coupling, 0.25 eV, is well under HSE06's with spin–orbit coupling, 1.03, which can make the spin splittings many times too large.", "Without the coupling, the valence edge at Γ has three levels within 122 meV. With it, the second pair of levels there lies 50 meV lower than the first, and the third 153 meV lower. The closest fit to one threefold level has a split-off energy of 64 meV, with the reverse of the coupling's sign in p orbitals. That doesn't count as a value, since unrelated levels can fit an energy so far under their spread by chance.", "Without the coupling, the conduction edge isn't a threefold level that lies clear of the other bands, so it gets no split-off energy.", "Spins at the valence edge: the band's two branches lie within 1 meV of each other. Near Γ they part by 2αk, with a linear coefficient α of 0.07 eV Å across [0 0 1] and next to nothing along it. The two branches carry next to no spin. What they have is about 5% of a full spin, and its share on one axis, 50%, doesn't count.", "Spins at the conduction edge: the band's two branches lie within 1 meV of each other. Near Γ they part by 2αk, with a linear coefficient α of 0.16 eV Å across [0 0 1] and next to nothing along it. The spins turn the opposite way to k as k goes round the point, in Dresselhaus's pattern. Their component along any one axis makes up at most 50% of their squared length, with each direction of k weighted by its splitting squared."]}, "run_times": {"this_property": ["r²SCAN+SOC single point with band energies (8 atoms, 5×5×5 k-mesh, with a search for the band edges): 52 s on 16 vCPUs (AMD EPYC)."]}}